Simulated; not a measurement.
{"formula": "Mg2(BO3)F", "space_group": "Pnma", "property": "point defect", "of": {"defect": "interstitial O"}, "method": {"name": "r²SCAN supercell at one k-point, searched from several starting structures in PBEsol, corrected for its size, and set against HSE06's band edges", "program": "VASP 6.6.1, with our DFT code for the band edges and the permittivity, and pydefect 0.10.1 for the correction"}, "notes": ["Charges from +2 to −2 were calculated, in a supercell of 112 atoms whose images lie 11.2 Å apart. There, at one mean-value k-point, away from Γ, VASP relaxed 22 defect structures with PBEsol, and then, with r²SCAN, the best at each charge that the defect held. A relaxation stops, often at its first step in the second functional, once it is predicted to gain under 4 meV more in the first or 8 meV in the second, and that gain is counted. One that runs out of steps may have up to 50 meV left. The size correction (after Kumagai and Oba) uses a static permittivity of 5.9 to 9.1 by axis.", "Each charge's spin was chosen at a k-point that splits degenerate levels, and in PBEsol unless another came close there, so a higher one may be the true one. Only its likeliest places were calculated, so a lower one may have been missed. Only the nearest neighbours are listed, so longer bonds may be left out.", "The remaining notes are on the crystal's structure and ground state.", "The gap in r²SCAN is typically 20 to 30% too narrow, by our tests."], "caution": "Some of these results are doubtful; see the notes after them.", "values": {"stable_charges": null, "transition_levels": null, "formation_energy_with_fermi_level_at_valence_band_top_eV": null, "formation_energy_with_fermi_level_in_mid_gap_eV": null}, "structure": {"cell": {"a": 9.328, "b": 3.091, "c": 9.41}, "sites": [["Mg", "4c", 0.1017, 0.25, 0.1813], ["Mg", "4c", 0.1345, 0.25, 0.57], ["B", "4c", 0.173, 0.25, 0.87], ["O", "4c", 0.0285, 0.25, 0.8571], ["O", "4c", 0.2387, 0.25, 0.0025], ["O", "4c", 0.2569, 0.25, 0.7483], ["F", "4c", 0.0081, 0.25, 0.39]], "relaxed_in": "r²SCAN", "starting_structure": "a measured one from the Crystallography Open Database"}, "ground_state": {"method": "r²SCAN", "program": "our DFT code", "energy_above_hull_meV_per_atom": 4, "magnetic_order": "none"}, "notes_on_the_results": {"notes": ["The band edges are HSE06's, by our DFT code, 6.5 eV apart. Aligned by the mean electrostatic potential, HSE06's valence-band top lies 0.91 eV below r²SCAN's, and its conduction-band bottom 0.25 eV above r²SCAN's, whose gap is 5.38 eV with the supercell's settings. Unless it is said below, a deep level stays put while those edges move, so its depth changes by that edge's shift.", "The defect's levels aren't settled, since at a charge of +2 a run didn't finish or didn't settle.", "The study goes on without counting those runs of the defect, so none of the numbers below is settled. As the Fermi level rises through the gap, the defect's charge goes from +2 to +1, then 0, then −1, then −2. (+2/+1) lies 0.02 eV above the valence-band top and 6.52 eV below the conduction-band bottom. (+1/0) lies 1.05 eV above the valence-band top and 5.49 eV below the conduction-band bottom. (0/−1) lies 2.63 eV above the valence-band top and 3.91 eV below the conduction-band bottom. (−1/−2) lies 2.71 eV above the valence-band top and 3.83 eV below the conduction-band bottom.", "At a charge of −2, it has 2 B at 1.49 Å and 2 Mg at 2.03 to 2.24 Å. At a charge of −1, with one unpaired electron and 41% of the atoms' spin on one O, it has 2 B at 1.50 Å and 2 Mg at 2.20 to 2.24 Å. At a charge of 0, it has 1 B at 1.49 Å, 1 O at 1.51 Å and 1 Mg at 1.92 Å, and one O atom has moved 0.8 Å away from it. At a charge of +1, with one unpaired electron and 84% of the atoms' spin on four O, it has 1 O at 1.43 Å and 1 B at 1.55 Å, and one O atom has moved 0.8 Å away from it. At a charge of +2, it has 2 O at 1.42 to 1.62 Å.", "Formation energy, not settled: 2.21 eV with the Fermi level in mid-gap (2.34 eV at the valence-band top and −4.33 eV at the conduction-band bottom), under the conditions of growth that favour the defect most, with a chemical potential, counted from the element at 0 K, of −1.10 eV for O, in equilibrium with O₂ gas at 1000 K and 1 bar. Under the conditions that favour it least, it costs 3.48 eV more. Where the energy is below zero, the defect would form until it had moved the Fermi level. These energies put the crystal 4 meV per atom above its competing phases of other formulas, which is within the functional's error, so it is taken as level with them, which narrows the chemical potentials' range or fixes them.", "At a charge of −1 the defect can capture an electron from the conduction-band bottom, which frees 3.83 eV. Its luminescence isn't settled, since its levels aren't, so these numbers are only for information. The atoms then move, by 2.1 amu^½ Å in mass-weighted distance, and give 1.33 eV to phonons, so the emission peaks at 2.50 eV. Of that relaxation, 0.49 eV is the correction for the cell's size, mostly for the ions' polarisation beyond it. The motion and its forces are only those within the cell. By the forces that set off that motion, the phonons' mean energy is 94 meV, and so the Huang–Rhys factor is 14. That makes the band 0.83 eV wide at half its height in the cold, and 0.85 eV at 300 K. The two states' parabolas cross 1.2 eV up, which is the classical barrier to capture without light. Any error in HSE06's gap passes into these energies.", "At a charge of +2 at least one starting structure didn't settle, or rearranged the whole cell, and is left out. That near the valence-band top, and at so high a charge, (+2/+1) may not lie in the gap at all, given the error of the correction for the cell's size."], "on_the_method": {"known_error": "This sort of defect wasn't checked systematically, but donors' levels deeper than 0.1 eV were 0.4 eV from measured ones on average, and anion vacancies' 0.6 eV; formation energies were 0.5 eV off for Schottky and Frenkel pairs, nearly all in halides, and a like calculation of neutral oxygen vacancies was 0.8 eV off."}}, "run_times": {"this_property": ["Our DFT code, r²SCAN single point (28 atoms, 32 k-points): 9 s on 4 vCPUs (AMD EPYC).", "Our DFT code, HSE06 single point with band energies (28 atoms, 24 k-points, bands at 2 k-points): 66 s on 16 vCPUs (AMD EPYC).", "Our DFT code, r²SCAN single point with band energies (28 atoms, 108 k-points, bands at 4 k-points): 21 s on 4 vCPUs (AMD EPYC).", "Our DFT code, r²SCAN DFPT Γ-point phonons, permittivity and Born charges with their ground state (28 atoms, 32 k-points, further k-points of its own for the field's response): 67 s on 16 vCPUs (AMD EPYC).", "pydefect, finite-size charge corrections, 19 runs: 2 to 3 s each on 4 vCPUs (AMD EPYC), summing to 47 s.", "Its runs, timed or not, include those on the perfect crystal, and any on an element, but not those behind its hull of competing phases."]}}